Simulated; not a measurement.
{"material": "amorphous Al₆₈Y₂₇Sr₅ oxide", "family": "amorphous high-κ oxides", "design": {"base": "Al", "second": "Sr", "second_percent": 5, "third": "Y", "third_percent": 27, "fourth": null, "fourth_percent": 0, "nitrogen": 0}, "nominal_atomic_percent": {"Al": 27.47, "O": 59.6, "Sr": 2.02, "Y": 10.91}, "method": "One cell of this glass, which learned potentials quenched from the melt and DFT then relaxed. One cell's values scatter about the glass's. Springs kept the hot anions from pairing. So fast a quench leaves more disorder than a real glass has, and the composition may really crystallise or unmix. VASP then calculated the cells in r²SCAN+rVV10 at one k-point, without spin. A cell counts as relaxed if no force is over 0.15 eV/Å. A learned potential proposes how the ions follow a strain or a field, and directions in which it slides are pinned. That can leave one cell's modulus a fifth too high. The moduli are Voigt's averages, an upper bound. Neighbours are counted within 1.32 times the cation's usual distance to its three nearest anions, and their means are over the cations. The mean bond length averages each kind of bond's median. The formation energy is from the elements' crystals and molecules, whose runs had their own cutoff and k-meshes, with no correction. The electrons' responses are plain r²SCAN's. The spectrum is of independent electrons on a finer mesh, with the empty bands raised by HSE06's shift. Tauc's line is fitted where α is 30,000 to 200,000 per cm, and no gap is given where it ends well below the cells' lowest transitions. The index is at 633 nm, from ε∞ in a finite field, with that spectrum's dispersion.", "check_against_measurements": {"summary": "Against measurements on dense films and bulk glasses of oxides and oxynitrides, this method's mean error, and its root-mean-square error in a change, were: density 1% low and 5% (45 cases); Young's modulus 18% low and 21% (29 cases); index 1% high and 3% (34 cases); dielectric constant κ 3% low and 37% (76 cases); Tauc gap 13% low and 23% (31 cases, and 1 with no value). Over amorphous materials of all sorts, they were 1% high and 2% for 50 bond lengths, and 1% high and 13% for 53 coordination numbers. No formation energy or thermal conductivity was compared.", "properties": {"density": {"bar": "met", "least_change_taken_as_resolved": "12%"}, "Young's modulus": {"bar": "missed, with an error in a change of 21% (23% among films), against a bar of 11% and 64% for predicting no change", "least_change_taken_as_resolved": "26%"}, "refractive index": {"bar": "missed, with an error in a change of 4.1% among films, against a bar of 3.5% and 19% for predicting no change", "least_change_taken_as_resolved": "7%"}, "dielectric constant κ": {"bar": "missed, with an error in a change of 37% (45% among films), against a bar of 15% and 90% for predicting no change", "least_change_taken_as_resolved": "57%"}, "Tauc gap": {"bar": "missed, with an error in a change of 23%, against a bar of 9% and 39% for predicting no change", "least_change_taken_as_resolved": "26%"}, "mean bond length": {"bar": "missed, with an error in a change of 2.7% among films, against a bar of 2% and 22% for predicting no change", "least_change_taken_as_resolved": "4%"}, "mean coordination number": {"bar": "missed, with an error in a change of 13% (15% among films), against a bar of 10% and 69% for predicting no change", "least_change_taken_as_resolved": "17%"}}}, "atoms_in_the_cell": {"Al": 27, "O": 59, "Sr": 2, "Y": 11}, "density_g_per_cm3": 3.948, "youngs_modulus_gpa": 122.978, "mean_coordination": 5.225, "mean_bond_length_angstrom": 2.017, "formation_energy_ev_per_atom": -3.407, "bulk_modulus_gpa": 108.676, "shear_modulus_gpa": 46.888, "failures": [], "structure_from_the_learned_potential": {"cubic_cell_side_angstrom": 10.601, "positions_angstrom": {"Al": [[4.566, 2.711, 0.322], [10.551, 6.258, 4.992], [5.848, 0.723, 5.646], [8.56, 5.325, 0.038], [4.912, 7.536, 1.907], [6.77, 9.657, 3.276], [9.46, 4.522, 8.3], [0.612, 9.673, 6.848], [5.999, 8.976, 8.734], [0.441, 6.898, 1.389], [9.872, 7.681, 9.585], [4.033, 3.235, 6.612], [8.919, 9.958, 8.529], [8.209, 5.064, 6.06], [6.36, 1.786, 2.385], [6.21, 4.628, 1.239], [1.097, 4.676, 3.12], [0.696, 2.119, 6.904], [3.926, 0.317, 3.22], [1.262, 4.627, 6.718], [8.772, 3.652, 3.066], [4.035, 3.239, 3.594], [7.649, 9.366, 0.695], [8.762, 0.854, 5.602], [2.516, 7.27, 6.485], [4.822, 8.687, 5.324], [3.257, 5.561, 1.616]], "O": [[5.675, 3.514, 2.804], [9.138, 9.279, 10.314], [7.625, 8.748, 8.173], [1.507, 5.459, 1.212], [0.843, 10.053, 5.11], [4.63, 1.502, 1.707], [6.223, 8.743, 10.507], [3.468, 1.894, 9.848], [10.493, 3.465, 2.74], [2.79, 4.172, 2.794], [9.355, 6.724, 0.813], [2.883, 9.636, 9.888], [4.92, 7.613, 8.414], [0.557, 8.509, 2.107], [7.888, 4.082, 7.569], [6.869, 6.209, 6.265], [8.143, 4.651, 4.365], [2.27, 3.053, 6.661], [5.76, 0.665, 3.823], [2.375, 8.844, 7.304], [1.121, 4.812, 4.942], [1.13, 0.642, 7.702], [5.012, 3.905, 7.915], [9.06, 7.181, 4.869], [0.884, 7.6, 10.331], [0.045, 6.159, 3.127], [9.93, 5.371, 6.563], [7.992, 10.246, 4.516], [0.127, 1.253, 0.719], [6.24, 8.17, 4.352], [3.704, 6.721, 3.025], [4.075, 7.167, 5.721], [10.121, 1.998, 5.597], [9.366, 3.834, 10.027], [6.356, 2.795, 0.168], [7.863, 8.681, 2.264], [3.845, 7.024, 0.584], [3.252, 1.758, 3.988], [4.66, 1.575, 6.665], [7.263, 1.579, 6.224], [9.303, 10.258, 6.772], [5.726, 9.704, 6.408], [9.158, 6.146, 9.02], [4.347, 4.424, 0.694], [2.173, 5.92, 7.57], [8.081, 4.582, 1.692], [7.034, 0.338, 1.328], [5.126, 9.261, 2.299], [3.7, 9.711, 4.539], [8.306, 0.964, 9.071], [10.374, 8.76, 8.229], [0.331, 3.555, 7.96], [1.185, 7.399, 5.416], [4.429, 4.062, 5.127], [8.083, 2.111, 2.738], [6.823, 5.456, 10.321], [5.406, 0.063, 8.907], [6.12, 6.234, 2.267], [2.555, 10.353, 2.162]], "Sr": [[1.249, 3.224, 10.421], [0.86, 1.364, 3.535]], "Y": [[6.086, 5.733, 8.314], [1.871, 8.701, 3.786], [8.345, 6.697, 2.853], [6.56, 2.141, 8.26], [8.675, 1.897, 0.443], [1.041, 9.897, 0.534], [4.632, 10.324, 0.4], [5.41, 5.877, 4.469], [2.851, 7.505, 9.327], [7.867, 8.513, 5.991], [3.312, 0.284, 8.051]]}}, "structure_relaxed_by_dft": {"cubic_cell_side_angstrom": 10.592, "positions_angstrom": {"Al": [[4.552, 2.71, 0.338], [10.555, 6.253, 4.992], [5.838, 0.722, 5.637], [8.559, 5.316, 0.04], [4.911, 7.538, 1.903], [6.77, 9.661, 3.262], [9.45, 4.506, 8.291], [0.617, 9.656, 6.833], [5.995, 8.975, 8.717], [0.437, 6.904, 1.391], [9.865, 7.672, 9.578], [4.019, 3.234, 6.622], [8.92, 9.952, 8.519], [8.209, 5.115, 6.047], [6.349, 1.803, 2.366], [6.206, 4.616, 1.237], [1.1, 4.681, 3.116], [0.699, 2.105, 6.895], [3.935, 0.315, 3.212], [1.245, 4.62, 6.714], [8.755, 3.654, 3.075], [4.016, 3.238, 3.611], [7.64, 9.352, 0.688], [8.762, 0.854, 5.587], [2.516, 7.258, 6.479], [4.822, 8.667, 5.319], [3.254, 5.564, 1.61]], "O": [[5.652, 3.525, 2.817], [9.128, 9.269, 10.3], [7.623, 8.744, 8.162], [1.501, 5.464, 1.217], [0.852, 10.047, 5.096], [4.621, 1.492, 1.715], [6.213, 8.728, 10.491], [3.468, 1.877, 9.852], [10.476, 3.472, 2.749], [2.786, 4.166, 2.783], [9.346, 6.724, 0.809], [2.882, 9.626, 9.867], [4.905, 7.624, 8.393], [0.556, 8.515, 2.107], [7.875, 4.1, 7.545], [6.841, 6.224, 6.271], [8.104, 4.652, 4.364], [2.261, 3.048, 6.655], [5.762, 0.667, 3.816], [2.374, 8.832, 7.296], [1.14, 4.82, 4.935], [1.132, 0.631, 7.695], [4.993, 3.889, 7.941], [9.026, 7.119, 4.898], [0.885, 7.599, 10.327], [0.054, 6.174, 3.13], [9.943, 5.356, 6.562], [8.0, 10.237, 4.501], [0.14, 1.259, 0.744], [6.238, 8.163, 4.337], [3.7, 6.718, 3.019], [4.068, 7.149, 5.706], [10.12, 1.994, 5.582], [9.35, 3.817, 10.017], [6.353, 2.796, 0.255], [7.852, 8.669, 2.256], [3.842, 7.025, 0.58], [3.242, 1.749, 3.985], [4.659, 1.58, 6.655], [7.262, 1.562, 6.222], [9.301, 10.252, 6.762], [5.722, 9.695, 6.402], [9.168, 6.13, 9.014], [4.341, 4.426, 0.69], [2.172, 5.907, 7.567], [8.079, 4.59, 1.697], [7.031, 0.332, 1.323], [5.119, 9.264, 2.3], [3.708, 9.706, 4.539], [8.305, 0.966, 9.068], [10.372, 8.751, 8.22], [0.321, 3.533, 7.952], [1.172, 7.412, 5.426], [4.416, 4.063, 5.14], [8.069, 2.114, 2.733], [6.823, 5.433, 10.303], [5.413, 0.074, 8.898], [6.114, 6.231, 2.252], [2.559, 10.339, 2.157]], "Sr": [[1.258, 3.216, 10.423], [0.853, 1.346, 3.497]], "Y": [[6.062, 5.73, 8.312], [1.888, 8.685, 3.776], [8.331, 6.694, 2.852], [6.567, 2.145, 8.241], [8.675, 1.886, 0.458], [1.05, 9.895, 0.529], [4.623, 10.317, 0.392], [5.417, 5.856, 4.456], [2.847, 7.5, 9.314], [7.856, 8.514, 5.983], [3.315, 0.271, 8.029]]}}, "run_times": ["melt and quench on the learned potential PET-MAD-S 1.6 (with VASP's single points, to correct its pressure), 6 runs (99 atoms): 3,984 to 11,022 s each on 4 vCPUs (AMD EPYC, Intel Xeon).", "r²SCAN+rVV10 relaxation in VASP, 6 runs (99 atoms): 216 to 707 s each on 16 vCPUs (AMD EPYC, Intel Xeon).", "r²SCAN response to a field in VASP, 4 runs (99 atoms): 1,323 to 1,941 s each on 16 vCPUs (AMD EPYC).", "r²SCAN+rVV10 force constants in VASP, 4 runs (99 atoms): 408 to 639 s each on 16 vCPUs (AMD EPYC, Intel Xeon).", "r²SCAN+rVV10 elastic constants in VASP, 6 runs (99 atoms): 701 to 1,044 s each on 16 vCPUs (AMD EPYC, Intel Xeon).", "HSE06 levels in VASP, 4 runs (99 atoms): 157 to 180 s each on 16 vCPUs (AMD EPYC, Intel Xeon).", "r²SCAN optical spectrum in VASP, 4 runs (99 atoms): 482 to 807 s each on 16 vCPUs (AMD EPYC)."]}